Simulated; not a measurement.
{"formula": "DyPtSb", "space_group": "F-43m", "property": "Mössbauer parameters", "of": {"nucleus": "121Sb"}, "method": {"name": "r²SCAN", "program": "our DFT code", "known_error": "In our tests its isomer shifts missed 16 measured ones by 0.5 mm/s on average, and its quadrupole couplings missed 83 measured ones of various elements, three of them Sb's, by 10% in the median."}, "notes": ["The parameters are for atoms at rest. Velocities are for the γ ray of 37.13 keV.", "The isomer shift is against InSb, from the density at the nucleus by a straight line that is fitted to the measured shifts of 16 sites. In our tests that line put InSb itself at +0.47 mm/s, and not at zero. How well it ranks similar crystals hasn't been tested. Any hyperfine field from the 4f moments of Dy is left out.", "The values leave out spin–orbit coupling.", "The remaining notes are on the crystal's structure and ground state.", "Dy is calculated as trivalent, with its 4f electrons held in the core, so their moment and levels are left out. Its PAW file is pslibrary's, regenerated with an added f projector that was set by agreement with VASP.", "The ground state's band edges weren't searched for again with spin–orbit coupling, so its gap with that may be too wide. The ground state's two gaps alone don't show whether spin–orbit coupling has inverted the bands.", "With spin–orbit coupling a gap in r²SCAN is usually too narrow, unless the bands are inverted, so it needn't be nearer the real one than the gap without.", "The ground state's values with spin–orbit coupling are our DFT code's without it, plus the changes that VASP finds in r²SCAN, since our DFT code can't add it with our PAW files that hold 4f electrons in the core."], "caution": "The crystal's structure or ground state is in some doubt; see the notes after the results.", "values": {"sites": {"Sb": {"isomer_shift_mm_per_s": 1.52, "quadrupole_coupling_mm_per_s": 0}}}, "structure": {"cell": {"a": 6.568}, "sites": [["Dy", "4a", 0, 0, 0], ["Pt", "4c", 0.25, 0.25, 0.25], ["Sb", "4b", 0.5, 0.5, 0.5]], "relaxed_in": "r²SCAN", "starting_structure": "a calculated one from the Materials Project"}, "ground_state": {"method": "r²SCAN", "program": "our DFT code", "energy_above_hull_meV_per_atom": 0, "magnetic_order_without_4f_moments": "none"}, "notes_on_the_results": {"notes": ["By Löwdin's projections, Sb's valence shell holds 1.55 s and 3.68 p electrons. These counts move charge from anions to cations, so they compare only between sites with like neighbours, and to about 0.03 electron. In a few test crystals an s electron was worth about −19 mm/s of shift, and a p electron +1.", "The remaining notes are on the crystal's structure and ground state.", "Without spin–orbit coupling, a narrow gap in r²SCAN of a compound of Sb, Te, Hg or Tl can be too wide as well as too narrow."]}, "run_times": {"this_property": ["Our DFT code, r²SCAN single point with electric field gradients (3 atoms, 8×8×8 k-mesh): 5 s on 4 vCPUs (AMD EPYC).", "Our DFT code, r²SCAN single point (3 atoms, 8×8×8 k-mesh): 5 s on 4 vCPUs (AMD EPYC).", "Together these used 40 vCPU-seconds."]}}